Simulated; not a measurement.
{"formula": "Ca2Ni7AlP3", "space_group": "I-4m2", "property": "orbital make-up of the electronic states", "method": {"name": "r²SCAN, with Löwdin's projections of the states", "program": "our DFT code", "known_error": "In our tests on 61 crystals, our DFT code and VASP agreed within 0.05 eV on a centre and 1 point on a share nine times in ten, but another choice of orbitals often changes a share by 10 to 60% of itself, and typically moves a centre by 0.1 eV, or by 0.3 for an early metal's d and 0.7 for a metal's p."}, "notes": ["Our DFT code projects the states on free atoms' orbitals, made orthogonal by Löwdin's method, and our own script averages over energy, so counts and shares are approximate.", "A shell's centre is the mean energy of the middle 80% of its filled states, over all its element's atoms, and its marks are the means around their 10% and 90% points. Its count includes its share of the bonds, so a formally empty shell has one too.", "Energies are from the Fermi level, and states are counted down to −12 eV, or −17 for Al 3p and P 3p. A shell may have gaps between its marks, so its centre is a mean and needn't be a level. Weight in a distant band can pull a mark far out, and the centre too.", "Densities of states are of both spins, and are converged to about 5%, except beside narrow peaks and in dips. Those at the Fermi level are averaged over about 0.1 eV, so beside a steep edge they take in its tail.", "The rest of the states lies in shells that aren't named, such as most elements' outer s, or in no orbital, as between the atoms. Most metals' empty p shells aren't projected on, so their neighbours' counts and shares take in part of that weight.", "The empty d shell of Ca is projected on for the shares, and not for the counts.", "The d shell of Ca is wide enough to take in part of the neighbours' states, so its weight at the Fermi level can be too high."], "structure": {"cell": {"a": 3.869, "c": 23.784}, "sites": [["Ca", "4e", 0, 0, 0.3395], ["Ni", "2a", 0, 0, 0], ["Ni", "4e", 0, 0, 0.2082], ["Ni", "4f", 0, 0.5, 0.0639], ["Ni", "4f", 0, 0.5, 0.5645], ["Al", "2b", 0, 0, 0.5], ["P", "2c", 0, 0.5, 0.25], ["P", "4e", 0, 0, 0.1141]], "relaxed_in": "r²SCAN", "starting_structure": "a calculated one, made by putting other elements into a structure from the Materials Project or the Crystallography Open Database and relaxing it with the learned potential PET-OMat"}, "values": {"filled_shells": {"Ni 3d": {"electrons_per_atom": 8.9, "centre_eV": -2.03, "lower_mark_eV": -4.0, "upper_mark_eV": -0.8}, "Al 3p": {"electrons_per_atom": 2.6, "centre_eV": -4.02, "lower_mark_eV": -6.8, "upper_mark_eV": -1.8}, "P 3p": {"electrons_per_atom": 4.2, "centre_eV": -4.26, "lower_mark_eV": -6.0, "upper_mark_eV": -1.0}}, "states_at_the_fermi_level_per_eV_per_atom": 0.48, "mean_states_per_eV_per_atom_in_ranges_from_the_fermi_level": {"−1.5 to 0 eV": 1.18, "−0.3 to 0 eV": 0.6, "0 to 0.3 eV": 0.43, "0 to 1.5 eV": 0.36}, "shares_at_the_fermi_level_percent": {"Ni 3d": 67, "P 3p": 16, "Ca 3d": 5, "Al 3p": 4, "the rest": 8}, "states_at_the_fermi_level_per_eV_per_atom_of_its_element": {"Ca 3d": 0.16, "Ni 3d": 0.6, "Al 3p": 0.25, "P 3p": 0.33}}, "ground_state": {"method": "r²SCAN", "program": "our DFT code", "energy_above_hull_meV_per_atom": 12, "magnetic_order": "none"}, "notes_on_the_results": {"notes": ["Within 1.5 eV of the Fermi level the density of states, per eV and atom and averaged over about 0.1 eV, is highest (2.51) at the lower end of that range. Within 1.5 eV of the Fermi level it is lowest (0.25) at the upper end of that range."]}, "run_times": {"this_property": ["Our DFT code, r²SCAN single point with density of states, 2 runs (13 atoms, 9×9×9 k-mesh, 17×17×17 k-mesh for the density of states): 69 to 98 s each on 16 vCPUs (AMD EPYC).", "Of these, the runs added for the analysis of the shells (methods run: r²SCAN) used 18 vCPU-minutes.", "Of these, the runs added for the analysis of the Fermi level (methods run: r²SCAN) used 26 vCPU-minutes.", "A calculation may also rest on runs that weren't added for it."]}}